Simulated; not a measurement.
{"formula": "Hf4Co7Si6", "space_group": "Im-3m", "property": "orbital make-up of the electronic states", "method": {"name": "r²SCAN, with Löwdin's projections of the states", "program": "our DFT code", "known_error": "In our tests on 61 crystals, our DFT code and VASP agreed within 0.05 eV on a centre and 1 point on a share nine times in ten, but another choice of orbitals often changes a share by 10 to 60% of itself, and typically moves a centre by 0.1 eV, or by 0.3 for an early metal's d and 0.7 for a metal's p."}, "notes": ["Our DFT code projects the states on free atoms' orbitals, made orthogonal by Löwdin's method, and our own script averages over energy, so counts and shares are approximate.", "A shell's centre is the mean energy of the middle 80% of its filled states, over all its element's atoms, and its marks are the means around their 10% and 90% points. Its count includes its share of the bonds, so a formally empty shell has one too.", "Energies are from the Fermi level, and states are counted down to −12 eV, or −17 for Hf 5d and Si 3p. A shell may have gaps between its marks, so its centre is a mean and needn't be a level. Weight in a distant band can pull a mark far out, and the centre too.", "Densities of states are of both spins, and are converged to about 5%, except beside narrow peaks and in dips. Those at the Fermi level are averaged over about 0.1 eV, so beside a steep edge they take in its tail.", "The rest of the states lies in shells that aren't named, such as most elements' outer s, or in no orbital, as between the atoms. Most metals' empty p shells aren't projected on, so their neighbours' counts and shares take in part of that weight.", "These states are calculated without spin–orbit coupling, which would split Hf 5d."], "caution": "The crystal's structure or ground state is in some doubt; see the notes after the results.", "structure": {"cell": {"a": 7.643}, "sites": [["Hf", "8c", 0.25, 0.25, 0.25], ["Co", "2a", 0, 0, 0], ["Co", "12d", 0.25, 0, 0.5], ["Si", "12e", 0.3255, 0, 0]], "relaxed_in": "r²SCAN", "starting_structure": "a calculated one from the Open Quantum Materials Database"}, "values": {"filled_shells": {"Hf 5d": {"electrons_per_atom": 3.2, "centre_eV": -3.57, "lower_mark_eV": -7.7, "upper_mark_eV": -1.2}, "Co 3d": {"electrons_per_atom": 8.0, "centre_eV": -2.39, "lower_mark_eV": -4.3, "upper_mark_eV": -1.2}, "Si 3p": {"electrons_per_atom": 3.0, "centre_eV": -4.36, "lower_mark_eV": -7.5, "upper_mark_eV": -1.8}}, "states_at_the_fermi_level_per_eV_per_atom": 0.35, "mean_states_per_eV_per_atom_in_ranges_from_the_fermi_level": {"−1.5 to 0 eV": 0.62, "−0.3 to 0 eV": 0.2, "0 to 0.3 eV": 0.67, "0 to 1.5 eV": 0.59}, "shares_at_the_fermi_level_percent": {"Co 3d": 64, "Hf 5d": 22, "Si 3p": 9, "the rest": 5}, "states_at_the_fermi_level_per_eV_per_atom_of_its_element": {"Hf 5d": 0.33, "Co 3d": 0.55, "Si 3p": 0.086}}, "ground_state": {"method": "r²SCAN", "program": "our DFT code", "energy_above_hull_meV_per_atom": 0, "magnetic_order": "ferromagnetic"}, "notes_on_the_results": {"notes": ["Within 1.5 eV of the Fermi level the density of states, per eV and atom and averaged over about 0.1 eV, is highest (1.52) at −1.45 eV. Unaveraged, it is under 0.002, as in a gap or a very light band, from about −0.64 to −0.29 eV.", "The remaining notes are on the crystal's structure and ground state.", "DFT often gives a metal weak moments that the real one lacks, so this one's may not be real."]}, "run_times": {"this_property": ["Our DFT code, r²SCAN single point with density of states (17 atoms, 7×7×7 k-mesh, 12×12×12 k-mesh for the density of states, spin-polarised): 33 s on 16 vCPUs (AMD EPYC)."]}}